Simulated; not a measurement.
{"formula": "CsNdP4O12", "space_group": "P2_1", "property": "relaxed structure and formation energy", "method": {"name": "r²SCAN", "program": "our DFT code", "known_error": "On compounds of trivalent lanthanides with 4f in the core in our tests, it missed measured volumes by 1.5% and five formation enthalpies by 0.1 eV per atom on average. Its competing phases and elements may have used any of our builds. Put on one zero, their energies agreed within 0.13 meV per atom in nine of ten, but about one magnetic run in fifty ended in another state."}, "notes": ["A learned potential took the relaxation's first steps, and DFT finished it. No distortion of lower symmetry was looked for, except any that an order of spins or orbitals brings, so the crystal may be unstable against one.", "The hull is built from a list of measured and predicted phases of these elements, in the same method. Most of those were relaxed by a learned potential and then loosely by DFT, which in a few left the potential's cell as it was.", "A label such as P1 counts that element's sites, in the structure's order.", "The formation energy is relative to bcc Cs, double hcp Nd, black P (measured enthalpies usually start from red P or else from white P, which lies higher) and O₂ molecules.", "A real form can lie above another if it is made at high pressure or temperature. DFT can also misrank two forms, as r²SCAN puts rutile above anatase, and hcp Co above bcc.", "Nd is calculated as trivalent, with its 4f electrons held in the core, so their moment and levels are left out. Its PAW file is pslibrary's, regenerated with an added f projector that was set by agreement with VASP.", "Holding 4f in the core leaves false steps in formation energy from one lanthanide to the next. In our tests against measurement, and relative to La₂O₃, the sesquioxides in plain r²SCAN are bound too weakly by 0.4 eV for each Pr, 0.25 for Nd and 0.1 for Sm, and too strongly by up to 0.1 for Tb to Er and 0.2 for Tm. Gd's and Lu's, with 4f in the valence, are 0.15 and 0.2 too weak on that scale. The steps are smaller in alloys. The energy above the hull mostly cancels these steps. A frozen 4f shell overstates the lanthanides' contraction. In our r²SCAN tests against measured cells, insulators' volumes were typically 2% too large with Pr or Nd and 1 to 2% too small with Dy to Tm, against 0.5% too large with Y, La or Lu.", "The gap in r²SCAN is usually too narrow, but the 4f levels that are left out, above all Pr's and Tb's, can really lie inside a wide gap, and make the real one narrower still."], "caution": "Some of these results are doubtful; see the notes after them.", "values": {"formation_energy_eV_per_atom": -2.658, "energy_above_hull_meV_per_atom": 7, "band_gap_eV": 6.09, "gap_is_direct": false, "least_direct_gap_eV": 6.11, "density_g_per_cm3": 3.42, "volume_Å3_per_atom": 16.0, "magnetic_order_without_4f_moments": "none", "dimensions_of_bonding": 3, "is_polar": true, "nearest_neighbours_Å": {"P–O": 1.47, "Nd–O": 2.38, "Cs–O": 3.03}, "neighbours": {"Cs": "10 O at 3.03 to 3.78 Å [2 more O at 3.97 to 4.08 Å]", "Nd": "8 O at 2.38 to 2.54 Å", "P1, P2, P3 and P4": "4 O at 1.47 to 1.62 Å", "O1": "1 P at 1.49 Å, 1 Nd at 2.49 Å and 2 Cs at 3.43 and 3.60 Å", "O2, O3, O7 and O10": "1 P at 1.48 to 1.49 Å, 1 Nd at 2.42 to 2.54 Å and 1 Cs at 3.03 to 3.25 Å", "O4 and O12": "2 P at 1.60 to 1.62 Å (131 to 132° apart) and 1 Cs at 3.18 to 3.48 Å", "O5 and O6": "2 P at 1.60 to 1.61 Å (130 to 144° apart)", "O8 and O11": "1 P at 1.48 to 1.49 Å, 1 Nd at 2.38 to 2.52 Å and 1 Cs at 3.54 to 3.78 Å", "O9": "1 P at 1.47 Å and 1 Nd at 2.41 Å"}, "shortest_distances_of_other_pairs_Å": {"Cs–P": 3.64}, "lowest_mixture_of_other_formulas": [{"formula": "NdP3O9", "space_group": "C222_1", "share_of_atoms": 0.722, "formation_energy_eV_per_atom": -2.713, "structure_is_from": "the Materials Project"}, {"formula": "CsPO3", "space_group": "P2_1/c", "share_of_atoms": 0.278, "formation_energy_eV_per_atom": -2.452, "structure_is_from": "the Materials Project"}], "energy_above_that_mixture_meV_per_atom": -18}, "measured": ["Measured on CsNdP4O12 (P21/c): volume 14.13 Å³/atom (diffraction)."], "structure": {"cell": {"a": 7.165, "b": 9.234, "c": 8.832, "beta": 99.6}, "sites": [["Cs", "2a", 0.1704, 0.0002, 0.1759], ["Nd", "2a", 0.2989, 0.1646, 0.6973], ["P", "2a", 0.1453, 0.5369, 0.5427], ["P", "2a", 0.1927, 0.5919, 0.2267], ["P", "2a", 0.4164, 0.3915, 0.0699], ["P", "2a", 0.4405, 0.773, 0.6256], ["O", "2a", 0.0091, 0.1369, 0.8164], ["O", "2a", 0.0405, 0.1116, 0.4918], ["O", "2a", 0.1579, 0.4004, 0.632], ["O", "2a", 0.225, 0.4653, 0.1099], ["O", "2a", 0.2247, 0.5054, 0.3867], ["O", "2a", 0.2919, 0.6467, 0.6386], ["O", "2a", 0.3455, 0.702, 0.2335], ["O", "2a", 0.3466, 0.9157, 0.5937], ["O", "2a", 0.36, 0.3194, 0.9204], ["O", "2a", 0.4244, 0.9972, 0.9087], ["O", "2a", 0.4216, 0.2198, 0.4696], ["O", "2a", 0.4532, 0.2671, 0.198]], "relaxed_in": "r²SCAN", "before_relaxation": {"source": "a calculated one from the Materials Project", "space_group": "P2_1", "cell": {"a": 7.231, "b": 9.317, "c": 8.913, "beta": 99.6}, "sites": [["Cs", "2a", 0.1693, 0, 0.1734], ["Nd", "2a", 0.2999, 0.1653, 0.6977], ["P", "2a", 0.1446, 0.5378, 0.5421], ["P", "2a", 0.1916, 0.5917, 0.226], ["P", "2a", 0.4166, 0.3905, 0.0714], ["P", "2a", 0.4394, 0.7747, 0.6238], ["O", "2a", 0.0103, 0.1359, 0.8171], ["O", "2a", 0.043, 0.1096, 0.4927], ["O", "2a", 0.1618, 0.4021, 0.6329], ["O", "2a", 0.224, 0.4642, 0.1099], ["O", "2a", 0.2241, 0.5058, 0.3864], ["O", "2a", 0.2879, 0.6506, 0.6367], ["O", "2a", 0.3437, 0.7022, 0.2316], ["O", "2a", 0.3481, 0.9184, 0.5939], ["O", "2a", 0.3608, 0.3176, 0.9225], ["O", "2a", 0.4245, 0.9964, 0.9075], ["O", "2a", 0.425, 0.2206, 0.4727], ["O", "2a", 0.4527, 0.2663, 0.2002]]}}, "notes_on_the_results": {"notes": ["Through its 8 O, Nd shares corners with 8 P. Through its 4 O, each P shares corners with 2 Nd and 2 P (P–O–P 130 to 144°). That count leaves out Cs.", "The crystal lies 7 meV per atom above another structure of this formula, a measured one (COD 1541197) in space group P2_1/c. That structure has a formation energy of −2.665 eV per atom and 14.3 Å³ per atom, and is listed with 72 atoms in its primitive cell. On its own mesh of k-points, that structure's gap is 6.4 eV in r²SCAN.", "The relaxed crystal is itself among the listed phases, one from the Materials Project, and the Materials Project or the COD lists a sample in its space group.", "No moments survive from a start with parallel spins.", "The band gap is indirect, from the zone-boundary point k = (0.5, 0, 0) to Γ. The least direct gap lies at Γ. Here k is in the reciprocal axes of the conventional cell."]}, "run_times": {"relaxation_and_ground_state": ["The learned potential PET-OMat, first guess at the structure, which DFT may not use (36 atoms): 13 s on 4 vCPUs (AMD EPYC).", "Our DFT code, r²SCAN single point, 2 runs (36 atoms): 20 s (20 k-points, spin-polarised) and 32 s (72 k-points) on 16 vCPUs (AMD EPYC).", "Our DFT code, r²SCAN relaxation (36 atoms, 20 k-points, 7 steps): 27 s on 16 vCPUs (AMD EPYC).", "Our DFT code, r²SCAN single point with band energies, 2 runs (36 atoms, 20 k-points): 28 s (bands at 26 k-points) and 48 s (bands at 69 k-points) on 16 vCPUs (AMD EPYC).", "Together these used 42 vCPU-minutes."]}}